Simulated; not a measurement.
{"material": "amorphous SiO₂/largely crystalline HfO₂ with an oxide layer of Al, at 10.9×10¹⁴ cations/cm²", "family": "thinner and thicker dipole layers between amorphous silica and largely crystalline hafnia", "design": {"dopant": "Al", "codopant": null, "share": 50, "cations": 12}, "added_cations_1e14_per_cm2": {"Al": 10.88}, "method": "Learned potentials made this structure. NEP89 quenched the two films, and PET-MAD relaxed them, and then, with every mass set to 25 u, melted the middle of the stack at 5000 K, held it at 3200 K for 4.5 ps, cooled it to 1400 K in 9 ps and then to 100 K, and relaxed it. r²SCAN at 500 eV (PAW, Γ point, dipole correction) then relaxed it for up to 12 steps, towards 0.12 eV/Å. Atoms tagged 0 stayed where the potentials put them, and those tagged 2 moved as one body. The undoped stacks' and crystalline oxides' values were calculated beforehand in the DFT code, with the same PAW files. A threshold shift is the vacuum step of a blank, which is the same stack with a layer of HfO₂, less this stack's. The blank's layer has as many cations as this one. What HSE06 adds to the blank is taken from a blank with eight. No cell was tested for whether bonds still join the silica to the hafnia.", "check_against_measurements": "At this dose the method failed its check. With La, Al and Y, mean shifts from the blank were 0.37 V off, where predicting no shift gives 0.29, though the three came out in the measured order. From the stack with no layer, which wasn't the check's zero, they were 0.20 V off. The measured values were interpolated or scaled from other doses, and the other elements and quantities are unchecked at this one. Measured with Al alone, in other stacks: +40 mV for each 10¹⁴/cm² (Suarez-Segovia et al., IEEE Electron Device Letters), and +0.12 V for 0.56 nm of its oxide (Zheng et al., IEEE Transactions on Electron Devices, 2022).", "limits": "There is no silicon channel, gate metal or fixed charge, and the layer was put at the interface by hand. The potentials have no explicit long-range electrostatics. PET-MAD's energies favour large dipoles more than r²SCAN's do, so it probably exaggerates differences between layers. The slab's free faces can set its gap. The melt's height is fixed by an assumed volume for each oxide, which the added thickness mostly repeats.", "note": "This is one small glass. Its step scatters from glass to glass by 0.6 to 1.2 V, depending on the layer, so only the mean of many is a prediction. A state's shares are as the DFT code divides it among the atoms, and another division would give other shares.", "zero_of_the_shifts": "The blank only adds HfO₂ to HfO₂, which should shift nothing, yet its vacuum step lies 0.41 ± 0.05 V from that of the stack with no layer, for an unknown cause. So the zero of these shifts is unsure by about that much, and those from the blank were mostly more negative than the measured ones.", "threshold_shift_of_all_cells_V": {"mean": 0.295, "standard_error": 0.088, "cells": 125, "mean_from_the_stack_with_no_layer": 0.718}, "r2SCAN": {"vacuum_step_hafnia_less_silica_eV": -1.967, "slab_gap_eV": 4.03, "highest_filled_state_shares": {"Si": 0.0, "O": 0.95, "Hf": 0.02, "Al": 0.03}, "lowest_empty_state_shares": {"Si": 0.0, "O": 0.39, "Hf": 0.6, "Al": 0.0}, "threshold_shift_V": 0.603, "largest_force_left_eV_per_angstrom": 0.071, "dopants": {"Al": {"effective_coordination_number": 4.5, "oxygen_bond_angstrom": 1.829, "share_of_its_oxygens_on_Si": 0.33, "share_of_its_oxygens_on_Hf": 0.61}}, "Si_O_Si_bridges": 39, "oxygens_on_one_Si": 18, "O_O_bonds": 0}, "structure_from_the_learned_potentials": {"cell_angstrom": [10.5, 10.5, 30.0], "elements": "Si O O O O Si Si O O O Si O Si O O Si Si O Si Si O O O O O O O Si O O Si O O O O O O O Si O Si Si O O Si O Si O O O O Si O O O O Si O O O Si O O Si O O Si O O Si Si Si O O O O Hf O O Hf Hf O O O O O Hf O O O O O Hf O O O Hf O O O O O O Hf O O Hf Hf Hf O O O O O Hf O O Hf Hf Hf O O Hf O O Hf O O O O Hf Hf O O Hf O Hf O Hf Hf O Hf Hf O Al O O O Al O Al O O Al Al O Al Al O O O O Al Al Al O Al O O Al O O O O", "tags": "111110100100100011010101010011010011110010011010100100100001111001011011112111211211121112121122212211112122121221111112222221212122112222122222111111111111111111111111111111", "positions_angstrom": [[7.199, 4.586, 16.904], [0.18, 9.078, 14.319], [2.797, 8.452, 10.45], [0.811, 7.669, 16.659], [6.325, 3.339, 16.261], [1.683, 9.349, 6.215], [9.161, 6.801, 9.913], [3.358, 4.165, 8.81], [4.925, 0.256, 5.972], [8.171, 7.876, 10.612], [9.61, 0.079, 6.399], [5.833, 0.377, 8.439], [3.836, 2.379, 13.79], [0.012, 7.313, 9.091], [5.95, 8.423, 5.643], [5.747, 9.278, 8.709], [7.772, 1.483, 10.137], [0.872, 6.914, 12.671], [7.364, 8.308, 6.487], [4.711, 1.514, 11.169], [2.105, 6.207, 8.058], [10.435, 1.324, 13.225], [8.967, 1.576, 6.221], [4.547, 3.377, 18.866], [4.511, 8.769, 7.764], [5.438, 8.63, 10.149], [7.072, 8.589, 8.07], [4.584, 9.181, 6.169], [8.217, 10.396, 10.066], [4.081, 0.217, 17.286], [1.116, 0.447, 8.52], [4.916, 2.267, 12.576], [8.209, 4.13, 6.911], [3.106, 8.949, 5.492], [3.047, 3.072, 16.805], [0.426, 4.197, 12.726], [6.181, 1.563, 10.517], [8.896, 2.944, 14.04], [8.014, 2.541, 7.143], [8.266, 6.064, 8.811], [0.531, 8.49, 12.85], [0.682, 6.831, 7.686], [0.907, 7.991, 6.608], [1.816, 9.592, 12.576], [2.518, 9.902, 11.062], [1.533, 2.036, 8.505], [8.519, 9.32, 11.238], [8.243, 2.182, 8.715], [1.65, 5.28, 10.624], [2.145, 10.183, 7.527], [6.48, 2.259, 6.735], [3.308, 4.172, 19.645], [10.131, 0.107, 7.956], [10.202, 5.732, 7.03], [3.962, 0.06, 11.375], [7.892, 6.78, 6.318], [8.597, 5.654, 7.262], [3.987, 2.076, 7.545], [8.492, 9.428, 6.079], [9.639, 5.786, 11.075], [0.556, 5.524, 11.8], [3.981, 6.304, 9.969], [8.507, 2.075, 11.426], [5.31, 1.259, 7.176], [0.48, 10.253, 5.521], [3.609, 2.14, 10.182], [3.064, 2.584, 8.743], [1.414, 0.068, 10.082], [7.125, 2.576, 20.676], [2.675, 5.5, 9.378], [4.218, 7.692, 10.761], [0.004, 2.976, 13.717], [1.768, 8.799, 19.165], [3.354, 8.39, 15.063], [2.023, 9.428, 22.695], [5.629, 9.352, 19.456], [5.746, 7.482, 20.429], [3.649, 7.956, 17.649], [9.022, 9.428, 22.693], [8.116, 2.097, 15.917], [9.031, 6.717, 20.317], [3.773, 9.102, 24.507], [7.669, 8.035, 19.792], [3.948, 5.925, 16.34], [1.346, 0.878, 18.611], [2.019, 1.455, 22.493], [1.194, 1.912, 16.76], [7.231, 5.661, 20.905], [5.414, 6.233, 18.999], [5.522, 4.176, 22.693], [4.128, 4.8, 20.88], [9.023, 4.18, 22.696], [6.161, 4.109, 20.075], [3.386, 0.319, 20.589], [3.772, 1.409, 24.447], [0.271, 6.661, 24.458], [3.774, 0.041, 22.977], [6.819, 0.987, 17.292], [7.272, 6.66, 24.453], [2.023, 4.18, 22.692], [0.33, 5.591, 20.918], [9.835, 2.833, 20.099], [8.533, 0.227, 19.71], [3.661, 9.557, 18.975], [0.275, 3.85, 24.506], [9.818, 5.848, 18.608], [5.522, 7.956, 24.083], [0.271, 0.043, 22.978], [10.366, 5.651, 16.606], [7.271, 3.85, 24.508], [0.552, 3.782, 17.49], [0.271, 9.104, 24.506], [9.02, 1.456, 22.496], [7.252, 4.287, 18.475], [4.851, 2.112, 17.045], [8.155, 9.201, 15.476], [5.162, 9.868, 14.298], [0.422, 4.182, 19.397], [7.339, 9.698, 18.211], [9.022, 7.956, 24.084], [9.023, 6.707, 22.499], [3.774, 6.66, 24.455], [5.522, 2.704, 24.083], [5.52, 1.455, 22.497], [0.272, 1.41, 24.45], [1.858, 7.172, 20.364], [7.27, 9.101, 24.508], [0.414, 0.391, 20.935], [5.52, 6.703, 22.5], [4.412, 1.566, 15.143], [9.022, 2.705, 24.082], [2.021, 7.957, 24.087], [9.038, 6.915, 15.772], [9.325, 9.178, 17.705], [0.273, 5.295, 22.984], [5.523, 9.426, 22.691], [3.773, 5.294, 22.982], [7.273, 1.409, 24.454], [0.001, 9.859, 19.223], [7.273, 5.292, 22.981], [2.021, 6.707, 22.502], [2.022, 2.705, 24.079], [7.274, 0.043, 22.98], [3.772, 3.851, 24.507], [8.529, 1.378, 13.012], [7.849, 9.965, 12.585], [3.649, 3.906, 14.213], [3.726, 7.891, 20.556], [8.657, 1.734, 20.651], [10.43, 8.124, 20.477], [2.57, 7.262, 16.281], [9.78, 1.345, 16.571], [2.001, 0.335, 15.525], [3.032, 4.534, 15.696], [3.784, 10.242, 15.474], [2.163, 3.053, 20.018], [4.749, 8.16, 13.912], [1.917, 1.3, 20.53], [6.45, 7.787, 14.247], [4.392, 7.572, 12.339], [2.324, 5.424, 19.175], [0.922, 2.987, 15.014], [1.368, 0.42, 13.848], [6.985, 9.718, 14.211], [5.11, 6.874, 17.349], [7.453, 0.997, 14.396], [9.848, 8.571, 15.956], [2.558, 1.564, 13.259], [6.352, 8.266, 17.118], [7.338, 7.526, 15.743], [8.679, 4.238, 16.33], [1.633, 5.616, 15.663], [10.062, 9.042, 11.69], [6.585, 5.986, 16.457]]}, "structure_after_r2SCAN": {"cell_angstrom": [10.5, 10.5, 30.0], "elements": "Si O O O O Si Si O O O Si O Si O O Si Si O Si Si O O O O O O O Si O O Si O O O O O O O Si O Si Si O O Si O Si O O O O Si O O O O Si O O O Si O O Si O O Si O O Si Si Si O O O O Hf O O Hf Hf O O O O O Hf O O O O O Hf O O O Hf O O O O O O Hf O O Hf Hf Hf O O O O O Hf O O Hf Hf Hf O O Hf O O Hf O O O O Hf Hf O O Hf O Hf O Hf Hf O Hf Hf O Al O O O Al O Al O O Al Al O Al Al O O O O Al Al Al O Al O O Al O O O O", "tags": "111110100100100011010101010011010011110010011010100100100001111001011011112111211211121112121122212211112122121221111112222221212122112222122222111111111111111111111111111111", "positions_angstrom": [[7.346, 4.746, 16.798], [0.275, 9.197, 14.289], [2.838, 8.467, 10.453], [0.953, 7.812, 16.603], [6.46, 3.497, 16.177], [1.683, 9.349, 6.215], [9.155, 6.824, 9.905], [3.358, 4.165, 8.81], [4.925, 0.256, 5.972], [8.196, 7.924, 10.61], [9.61, 0.079, 6.399], [5.833, 0.377, 8.439], [3.906, 2.508, 13.718], [0.012, 7.313, 9.091], [5.95, 8.423, 5.643], [5.747, 9.278, 8.709], [7.813, 1.505, 10.136], [0.926, 6.984, 12.659], [7.364, 8.308, 6.487], [4.757, 1.542, 11.144], [2.105, 6.207, 8.058], [10.522, 1.414, 13.202], [8.967, 1.576, 6.221], [4.719, 3.588, 18.762], [4.511, 8.769, 7.764], [5.463, 8.623, 10.148], [7.072, 8.589, 8.07], [4.584, 9.181, 6.169], [8.286, 10.432, 10.061], [4.233, 0.382, 17.197], [1.116, 0.447, 8.52], [4.98, 2.356, 12.513], [8.209, 4.13, 6.911], [3.106, 8.949, 5.492], [3.184, 3.266, 16.726], [0.499, 4.279, 12.689], [6.228, 1.551, 10.508], [8.99, 3.056, 13.986], [8.014, 2.541, 7.143], [8.266, 6.064, 8.811], [0.605, 8.566, 12.83], [0.682, 6.831, 7.686], [0.907, 7.991, 6.608], [1.883, 9.66, 12.549], [2.58, 9.931, 11.033], [1.533, 2.036, 8.505], [8.58, 9.361, 11.23], [8.243, 2.182, 8.715], [1.636, 5.316, 10.598], [2.145, 10.183, 7.527], [6.48, 2.259, 6.735], [3.488, 4.387, 19.54], [10.131, 0.107, 7.956], [10.202, 5.732, 7.03], [4.026, 0.08, 11.363], [7.892, 6.78, 6.318], [8.597, 5.654, 7.262], [3.987, 2.076, 7.545], [8.492, 9.428, 6.079], [9.637, 5.849, 11.102], [0.577, 5.607, 11.779], [3.984, 6.298, 9.986], [8.559, 2.145, 11.394], [5.31, 1.259, 7.176], [0.48, 10.253, 5.521], [3.631, 2.143, 10.172], [3.064, 2.584, 8.743], [1.449, 0.072, 10.075], [7.321, 2.807, 20.597], [2.675, 5.5, 9.378], [4.249, 7.686, 10.766], [0.093, 3.066, 13.672], [1.936, 9.012, 19.076], [3.466, 8.566, 15.009], [2.215, 9.675, 22.591], [5.8, 9.548, 19.36], [5.921, 7.69, 20.324], [3.795, 8.115, 17.588], [9.214, 9.675, 22.59], [8.243, 2.244, 15.865], [9.211, 6.944, 20.209], [3.965, 9.349, 24.404], [7.847, 8.255, 19.7], [4.101, 6.095, 16.24], [1.547, 1.084, 18.545], [2.211, 1.702, 22.39], [1.329, 2.092, 16.694], [7.422, 5.876, 20.798], [5.589, 6.423, 18.916], [5.714, 4.423, 22.59], [4.306, 5.008, 20.78], [9.215, 4.427, 22.593], [6.34, 4.318, 19.977], [3.572, 0.538, 20.498], [3.964, 1.656, 24.344], [0.463, 6.908, 24.354], [3.966, 0.288, 22.873], [6.951, 1.158, 17.224], [7.464, 6.907, 24.349], [2.215, 4.427, 22.588], [0.517, 5.821, 20.818], [10.032, 3.039, 20.014], [8.699, 0.436, 19.625], [3.83, 9.754, 18.889], [0.467, 4.097, 24.403], [9.985, 6.046, 18.518], [5.714, 8.203, 23.98], [0.463, 0.29, 22.874], [10.512, 5.807, 16.51], [7.463, 4.097, 24.405], [0.705, 3.974, 17.415], [0.463, 9.351, 24.403], [9.212, 1.703, 22.393], [7.416, 4.468, 18.372], [4.985, 2.282, 16.959], [8.266, 9.37, 15.483], [5.263, 10.033, 14.225], [0.601, 4.396, 19.313], [7.505, 9.864, 18.104], [9.214, 8.203, 23.98], [9.215, 6.954, 22.396], [3.966, 6.907, 24.352], [5.714, 2.951, 23.979], [5.712, 1.702, 22.393], [0.464, 1.657, 24.346], [2.037, 7.39, 20.253], [7.462, 9.348, 24.404], [0.6, 0.619, 20.844], [5.712, 6.95, 22.396], [4.507, 1.734, 15.08], [9.214, 2.952, 23.979], [2.213, 8.204, 23.983], [9.168, 7.076, 15.701], [9.505, 9.332, 17.656], [0.465, 5.542, 22.88], [5.715, 9.673, 22.587], [3.965, 5.541, 22.878], [7.465, 1.656, 24.35], [0.171, 10.075, 19.148], [7.465, 5.539, 22.878], [2.213, 6.954, 22.399], [2.214, 2.952, 23.975], [7.466, 0.29, 22.876], [3.964, 4.098, 24.403], [8.624, 1.478, 12.978], [7.94, 10.04, 12.573], [3.715, 4.041, 14.108], [3.901, 8.096, 20.463], [8.838, 1.954, 20.544], [10.6, 8.351, 20.392], [2.707, 7.421, 16.217], [9.909, 1.524, 16.563], [2.099, 0.477, 15.484], [3.176, 4.709, 15.602], [3.894, 10.406, 15.403], [2.345, 3.272, 19.928], [4.854, 8.313, 13.858], [2.104, 1.519, 20.42], [6.564, 7.97, 14.208], [4.446, 7.603, 12.347], [2.508, 5.636, 19.068], [1.019, 3.123, 14.957], [1.456, 0.501, 13.809], [7.084, 9.852, 14.191], [5.247, 7.036, 17.267], [7.565, 1.115, 14.37], [9.978, 8.72, 15.928], [2.634, 1.66, 13.218], [6.496, 8.409, 17.063], [7.473, 7.674, 15.684], [8.825, 4.402, 16.227], [1.78, 5.782, 15.572], [10.122, 9.076, 11.67], [6.716, 6.138, 16.361]]}, "run_times": ["melt and quench of 2 cells with the learned potential PET-MAD, 64 runs (174 atoms): 3,056 to 6,190 s each on 4 vCPUs (AMD EPYC).", "r²SCAN relaxation, 128 runs (174 atoms): 103 to 1,002 s each on 16 vCPUs (AMD EPYC, Intel Xeon).", "HSE06 single point, 4 runs (174 atoms): 357 to 930 s each on 16 vCPUs (AMD EPYC, Intel Xeon)."]}